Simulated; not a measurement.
{"material": "Ti2Pd", "space_group": "I4/mmm (139)", "method": "Plane-wave PAW DFT in our DFT code, on a perfect, fully ordered crystal, which may really be disordered, or stable only at another pressure or temperature. The main method, r²SCAN, relaxed it at 0 K within its space group, and searched its primitive cell for a lower electronic or magnetic state. Its Fermi surface is in r²SCAN, PBEsol, LAK (the meta-GGA of Lebeda, Aschebrock and Kümmel), HSE06 and r²SCAN with spin–orbit coupling, all from that structure and any moments, with no further search. Spin–orbit coupling is left out unless it's named. The interpolated bands were cut into sheets at a row of energies, for a thermal mean at 295 K, and Chambers's formula was summed over the electrons' semiclassical orbits on them, without magnetic breakdown. Except in any section on phonons, the scattering isn't calculated. Every state is assumed to have either the same mean free path λ or the same relaxation time, whose size then cancels from the weak-field Hall coefficient.", "definitions": "The Hall tensor R is that of E = (R B) × J, and is negative for electrons. Its mean is a third of its trace. The Hall density is 1/|eR|, from that mean, and counts the carriers only for a single round pocket. ρλ is the resistivity times an equal path, and its mean is that of the mean conductivity. The Hall mobility is the size of the mean R over the mean resistivity, so in an anisotropic metal it mixes directions. It's left out where the anisotropy is extreme, or puts it above the mobility for every choice of axes. The ballistic conductance is per area of the named plane. x lies along a, y in the plane of a and b, and z at right angles to both.", "tests": "Our tests, as shares of a Hall tensor's largest component (or of 0.5e-10 m³/C, if that is more), for assumed scattering: in the main method, finer meshes and sheets moved about 4,000 metals' tensors at 0 K by a median 0.3%, about one in 100 by over 10%, and the worst by 56%. Our own sum over the triangles stands in for the orbits where the usual sheets failed, where ρλ differs over tenfold between directions, or where the tensors at 0 and 295 K lie very far apart. In PBEsol, VASP with BoltzTraP2 repeated 131 cells of up to 8 atoms within a median 2.5% for equal paths and 5% for equal times, though a tenth were over about 20% off, and the worst 73%. The finer settings moved the mean transverse magnetoresistance at 100 T nm by a median 0.3% of itself and up to 20%, where it's over 0.001%. HSE06's k-mesh is twice as coarse as the others', and neither it nor the phonons' meshes were tested.", "lab_check": "Our Hall coefficients missed their lab check, which was fixed beforehand for equal paths. In 15 nonmagnetic compounds at room temperature, two of them silicides and none an aluminide, the main method's differed from the measured ones by a median 59%, with one sign wrong, and 5 of 14 elements' signs were wrong too. For equal times the compounds' differed by 57%, with no sign wrong. With the phonons' own scattering they differed by 39%, with no sign wrong, in the 14 that gave a value. Most of the measurements are of films or were read off figures, and three doubtful ones were left out. Other studies of three of our worst misses, which we looked for only afterwards, differ from those used by up to tenfold and lie nearer to ours, so these figures may overstate our errors up to twofold.", "series": ["The Pd–Ti system: Hall coefficients", "Crystals in I4/mmm with 1 Pd and 2 X in the primitive cell: Hall coefficients", "Crystals in I4/mmm with 2 Ti and 1 X in the primitive cell: Hall coefficients"], "doubts": ["Some of these results are doubtful; see the notes after them."], "with_the_phonons'_scattering": {"method": "The linearised Boltzmann equation was solved at 295 K, at each functional's own 0 K lattice and without spin–orbit coupling, with harmonic phonons and their couplings from density-functional perturbation theory. It leaves out thermal expansion, anharmonicity, defects and all other scattering. The mean free path is ρλ over the resistivity, averaged over three axes.", "by_method": {"r²SCAN": {"Hall_coefficient_1e-10_m3_C": {"field along a": 1.22, "field along c": -1.22, "mean": 0.404}, "resistivity_uohm_cm": {"along a": 13.7, "along c": 19.7, "mean": 15.2}, "mean_free_path_nm": 7.31, "Hall_mobility_cm2_V_s": 2.7, "cell_lengths_A": [3.101, 3.101, 9.939]}, "PBEsol": {"Hall_coefficient_1e-10_m3_C": {"field along a": 1.07, "field along c": -1.22, "mean": 0.307}, "resistivity_uohm_cm": {"along a": 13.6, "along c": 17.6, "mean": 14.7}, "mean_free_path_nm": 7.49, "Hall_mobility_cm2_V_s": 2.1, "cell_lengths_A": [3.086, 3.086, 9.795]}, "RPBE": {"Hall_coefficient_1e-10_m3_C": {"field along a": 1.14, "field along c": -1.48, "mean": 0.267}, "resistivity_uohm_cm": {"along a": 15.2, "along c": 20.0, "mean": 16.5}, "mean_free_path_nm": 6.95, "Hall_mobility_cm2_V_s": 1.6, "cell_lengths_A": [3.142, 3.142, 10.106]}}, "the_resistivity's_lab_check": "This method missed its lab check. At room temperature the main method differed from the measured phonon-limited resistivities of 10 compounds by a factor of 1.6 on average (7 too low). Studies of one compound can differ by 70%. It differed from 16 less certain values, most of which include defects' resistance, by a factor of 1.9 on average (15 too low)."}, "Hall_coefficient_at_295_K_for_assumed_scattering_1e-10_m3_C": {"r²SCAN": {"equal_mean_free_paths": {"field along a": 0.617, "field along c": -0.287, "mean": 0.316}, "equal_relaxation_times": {"field along a": 0.681, "field along c": -0.726, "mean": 0.212}}, "PBEsol": {"equal_mean_free_paths": {"field along a": 0.431, "field along c": -0.246, "mean": 0.205}, "equal_relaxation_times": {"field along a": 0.501, "field along c": -0.842, "mean": 0.053}}, "LAK": {"equal_mean_free_paths": {"field along a": 0.7, "field along c": -0.245, "mean": 0.385}, "equal_relaxation_times": {"field along a": 0.795, "field along c": -0.542, "mean": 0.35}}, "HSE06": {"equal_mean_free_paths": {"field along a": 0.977, "field along c": -0.244, "mean": 0.57}, "equal_relaxation_times": {"field along a": 0.969, "field along c": -0.387, "mean": 0.517}}, "r²SCAN with spin–orbit coupling": {"equal_mean_free_paths": {"field along a": 0.636, "field along c": -0.294, "mean": 0.326}, "equal_relaxation_times": {"field along a": 0.699, "field along c": -0.702, "mean": 0.232}}}, "its_mean_for_equal_paths": {"sign": "All 5 methods with a value have it positive, though they share that assumption.", "range_across_methods_1e-10_m3_C": 0.365, "as_percent_of_their_mean_size": 100.0}, "from_that_mean": {"r²SCAN": {"sign": "as of holes", "Hall_density_1e22_per_cm3": 19.8, "Hall_density_per_atom": 3.15, "Hall_mobility_for_each_nm_of_path_cm2_V_s": 0.282}, "PBEsol": {"sign": "as of holes", "Hall_density_1e22_per_cm3": 30.4, "Hall_density_per_atom": 4.84, "Hall_mobility_for_each_nm_of_path_cm2_V_s": 0.184}, "LAK": {"sign": "as of holes", "Hall_density_1e22_per_cm3": 16.2, "Hall_density_per_atom": 2.58, "Hall_mobility_for_each_nm_of_path_cm2_V_s": 0.345}, "HSE06": {"sign": "as of holes", "Hall_density_1e22_per_cm3": 11.0, "Hall_density_per_atom": 1.75, "Hall_mobility_for_each_nm_of_path_cm2_V_s": 0.511}, "r²SCAN with spin–orbit coupling": {"sign": "as of holes", "Hall_density_1e22_per_cm3": 19.2, "Hall_density_per_atom": 3.05, "Hall_mobility_for_each_nm_of_path_cm2_V_s": 0.291}}, "by_band_in_r²SCAN_for_equal_paths": {"about": "The bands near the Fermi level, upwards in energy, but for those with next to no part. Two that a screw axis sticks together on a face of the zone count as one.", "bands": [{"percent_of_the_conductivity": 40.6, "part_of_the_mean_Hall_coefficient_1e-10_m3_C": 0.805}, {"percent_of_the_conductivity": 59.4, "part_of_the_mean_Hall_coefficient_1e-10_m3_C": -0.489}]}, "magnetoresistance": {"about": "The rise of the resistivity in a field, in % and to no finer than 0.001, for equal paths. It depends only on the field times the path. A mean is over fields and currents along x, y and z. These values have no lab check.", "transverse_mean": {"r²SCAN": {"100 T nm": 0.5, "1000 T nm": 19.0}, "PBEsol": {"100 T nm": 0.51, "1000 T nm": 19.0}, "LAK": {"100 T nm": 0.52, "1000 T nm": 19.0}, "HSE06": {"100 T nm": 0.55, "1000 T nm": 19.0}, "r²SCAN with spin–orbit coupling": {"100 T nm": 0.48, "1000 T nm": 19.0}}, "longitudinal_mean": {"r²SCAN": {"100 T nm": 0.3, "1000 T nm": 11.0}, "PBEsol": {"100 T nm": 0.32, "1000 T nm": 12.0}, "LAK": {"100 T nm": 0.29, "1000 T nm": 9.9}, "HSE06": {"100 T nm": 0.29, "1000 T nm": 9.1}, "r²SCAN with spin–orbit coupling": {"100 T nm": 0.29, "1000 T nm": 11.0}}, "in_r²SCAN_at_100_T_nm": {"field along x": {"current along x": 0.28, "current along y": 0.34, "current along z": 0.86}, "field along y": {"current along x": 0.34, "current along y": 0.28, "current along z": 0.86}, "field along z": {"current along x": 0.29, "current along y": 0.29, "current along z": 0.33}}}, "Fermi_surface": {"r²SCAN": {"rho_lambda_1e-16_ohm_m2": {"along a": 10.1, "along c": 14.1, "mean": 11.2}, "mean_speed_1e5_m_s": 4.82, "ballistic_conductance_1e15_S_m2": {"(001)": 0.58, "(100)": 0.727, "(110)": 0.709, "(101)": 0.71, "(111)": 0.705}}, "PBEsol": {"rho_lambda_1e-16_ohm_m2": {"along a": 10.3, "along c": 13.3, "mean": 11.2}, "mean_speed_1e5_m_s": 4.53, "ballistic_conductance_1e15_S_m2": {"(001)": 0.603, "(100)": 0.722, "(110)": 0.696, "(101)": 0.705, "(111)": 0.694}}, "LAK": {"rho_lambda_1e-16_ohm_m2": {"along a": 9.89, "along c": 15.0, "mean": 11.2}, "mean_speed_1e5_m_s": 4.86, "ballistic_conductance_1e15_S_m2": {"(001)": 0.558, "(100)": 0.732, "(110)": 0.725, "(101)": 0.714, "(111)": 0.719}}, "HSE06": {"rho_lambda_1e-16_ohm_m2": {"along a": 9.7, "along c": 16.0, "mean": 11.2}, "mean_speed_1e5_m_s": 5.96, "ballistic_conductance_1e15_S_m2": {"(001)": 0.54, "(100)": 0.743, "(110)": 0.731, "(101)": 0.723, "(111)": 0.725}}, "r²SCAN with spin–orbit coupling": {"rho_lambda_1e-16_ohm_m2": {"along a": 10.1, "along c": 14.3, "mean": 11.2}, "mean_speed_1e5_m_s": 4.8, "ballistic_conductance_1e15_S_m2": {"(001)": 0.574, "(100)": 0.727, "(110)": 0.708, "(101)": 0.709, "(111)": 0.704}}}, "at_0_K": {"Hall_coefficient_1e-10_m3_C": {"r²SCAN": {"equal_mean_free_paths": {"field along a": 0.274, "field along c": -0.312, "mean": 0.078}, "equal_relaxation_times": {"field along a": 0.428, "field along c": -0.732, "mean": 0.041}}}, "largest_change_of_a_component_with_finer_meshes_and_sheets_in_r²SCAN": {"equal_mean_free_paths": {"1e-10_m3_C": 0.001, "percent_of_the_largest_component": 0.2}, "equal_relaxation_times": {"1e-10_m3_C": 0.001, "percent_of_the_largest_component": 0.2}}}, "copper_calculated_likewise": {"Hall_coefficient_at_295_K_1e-10_m3_C": {"with_the_phonons'_scattering": {"r²SCAN": -0.399, "PBEsol": -0.389, "RPBE": -0.477}, "equal_mean_free_paths": {"r²SCAN": -0.357, "PBEsol": -0.358, "LAK": -0.35, "HSE06": -0.375}, "equal_relaxation_times": {"r²SCAN": -0.452, "PBEsol": -0.453, "LAK": -0.444, "HSE06": -0.472}}, "transverse_magnetoresistance_at_100_T_nm_percent": {"r²SCAN": 0.027, "PBEsol": 0.027, "LAK": 0.027, "HSE06": 0.028}}, "structure_in_r²SCAN": {"conventional_cell": {"lengths_A": [3.1012, 3.1012, 9.9386], "angles_deg": [90.0, 90.0, 90.0]}, "primitive_vectors_A": [[-1.5506, 1.5506, 4.9693], [1.5506, -1.5506, 4.9693], [1.5506, 1.5506, -4.9693]], "fractional_sites": [["Ti", 0.3359, 0.3359, 0.0], ["Ti", 0.6641, 0.6641, 0.0], ["Pd", 0.0, 0.0, 0.0]]}, "notes_on_the_results": {"doubts": ["In HSE06 the program warned of a possible lower state, with a gap or unpaired spins, though true metals can get that warning too. None was searched for.", "In r²SCAN its bands' parts of the mean Hall coefficient for equal paths nearly cancel, so unequal scattering could change even its sign."]}, "run_times": ["r²SCAN relaxation of the crystal, with a search for lower electronic states, in our DFT code (3 atoms): 254 s on 32 vCPUs (Intel Xeon).", "r²SCAN Fermi sheets at 295 K, with their orbits in a magnetic field, in our DFT code (3 atoms): 577 s on 16 vCPUs (AMD EPYC 9755).", "r²SCAN Fermi sheets at 0 K, with their orbits in a magnetic field, in our DFT code, 2 runs (3 atoms): 16 to 83 s each on 16 vCPUs (AMD EPYC, Intel Xeon).", "PBEsol Fermi sheets at 295 K, with their orbits in a magnetic field, in our DFT code (3 atoms): 62 s on 16 vCPUs (AMD EPYC 9R45).", "LAK Fermi sheets at 295 K, with their orbits in a magnetic field, in our DFT code (3 atoms): 71 s on 16 vCPUs (Intel Xeon).", "HSE06 Fermi sheets at 295 K, with their orbits in a magnetic field, in our DFT code (3 atoms): 128 s on 16 vCPUs (AMD EPYC 9R45).", "r²SCAN with spin–orbit coupling Fermi sheets at 295 K, with their orbits in a magnetic field, in our DFT code (3 atoms): 117 s on 16 vCPUs (AMD EPYC 9755).", "r²SCAN phonons and their Hall coefficient, in our DFT code (3 atoms): 2,394 s on 32 vCPUs (Intel Xeon).", "PBEsol relaxation of the crystal, with a search for lower electronic states, in our DFT code (3 atoms): 158 s on 32 vCPUs (AMD EPYC).", "PBEsol phonons and their Hall coefficient, in our DFT code (3 atoms): 1,610 s on 32 vCPUs (Intel Xeon).", "RPBE relaxation of the crystal, with a search for lower electronic states, in our DFT code (3 atoms): 205 s on 32 vCPUs (Intel Xeon).", "RPBE phonons and their Hall coefficient, in our DFT code (3 atoms): 1,200 s on 32 vCPUs (AMD EPYC 9755)."]}